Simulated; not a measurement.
{"formula": "Ba3PtO6", "space_group": "C2/m", "property": "plasma frequency and Fermi velocity", "method": {"name": "r²SCAN", "program": "The DFT code and BoltzTraP2 26.3.1", "known_error": "In our tests on 28 metals, its plasma frequencies missed the measured ones by 13% in the median and were mostly too high, most of all in the magnets Fe and FeSn, at 1.7 and 2.6 times the measured."}, "notes": ["BoltzTraP2 interpolated the bands from 7900 irreducible k-points. The sums over the Fermi surface are at 300 K, without spin–orbit coupling. The plasma frequency is Drude's, unscreened. All electrons are taken to have one mean free path λ, which isn't calculated. Correlations that make electrons heavier are left out.", "These are the figures of the magnetic order that is given, and can change much with that order.", "The remaining notes are on the crystal's structure and ground state.", "The ground state's two gaps alone don't show whether spin–orbit coupling has inverted the bands.", "Without a U, r²SCAN can turn an insulating oxide or halide with moments into a metal.", "The magnetic orders were compared without spin–orbit coupling, which is strong on Pt, and can change which is lowest.", "r²SCAN can give a metal moments that are too large, or that the real one lacks, and can choose the wrong order."], "caution": "The crystal's structure or ground state is in some doubt; see the notes after the results.", "values": {"plasma_frequency_eV": 0.96, "rms_fermi_velocity_1e5_m_per_s": 1.2, "resistivity_times_mean_free_path_1e-16_ohm_m2": 72.7, "lowest_plasma_frequency_eV": 0.77, "highest_plasma_frequency_eV": 1.1, "resistivity_times_mean_free_path_along_best_axis_1e-16_ohm_m2": 56.1, "resistivity_times_mean_free_path_along_worst_axis_1e-16_ohm_m2": 110, "spin_polarisation_of_current_percent": -100}, "structure": {"cell": {"a": 10.468, "b": 6.074, "c": 6.35, "beta": 123.38}, "sites": [["Ba", "2a", 0, 0, 0], ["Ba", "4i", 0.2395, 0, 0.7247], ["Pt", "2d", 0, 0.5, 0.5], ["O", "4i", 0.2915, 0, 0.2058], ["O", "8j", 0.0535, 0.2724, 0.3421]], "relaxed_in": "r²SCAN", "starting_structure": "a calculated one from the Alexandria database"}, "ground_state": {"method": "r²SCAN", "program": "dft", "energy_above_hull_meV_per_atom": 61, "magnetic_order": "ferromagnetic"}, "notes_on_the_results": {"notes": ["The plasma frequency is 1.10 eV along b, 0.99 at 11° from a and 0.77 at 11° from the normal to the ab plane, with a root mean square of 0.96.", "The resistivity times λ is 56.1 × 10⁻¹⁶ Ω m² along b, 69.7 at 8° from a and 110 at 8° from the normal to the ab plane, with a harmonic mean of 72.7.", "The mean plasma frequency is 0.00 eV for the majority spin and 0.96 eV for the minority spin, which add in squares. In these sums the two spins have 0.00 and 0.41 states per eV and atom. With one relaxation time, the current's spin polarisation is 100%, in favour of the minority spin.", "The remaining notes are on the crystal's structure and ground state.", "The crystal's relaxation began in space group P2_1/c with 20 atoms in the primitive cell, and ended within 0.03 Å of the higher symmetry of space group C2/m.", "By the formula's charges, its Pt has four 5d electrons, and in an octahedron spin–orbit coupling usually leaves such an ion with no moment (J = 0). So the real crystal may well have no moments on Pt, and no order of them. In our tests K₂OsBr₆ and Ba₂YIrO₆ kept their moments even with the coupling, though both are really non-magnetic (Warzanowski et al., doi:10.1103/PhysRevB.108.125120, 2023; and Hammerath et al., arXiv:1707.06027, 2017)."]}, "run_times": {"this_property": ["r²SCAN single point with band energies, 18 runs (10 atoms, 8×8×8 k-mesh, spin-polarised): from 31 s (bands at 320 k-points) to 65 s (bands at 887 k-points) on 16 vCPUs (AMD EPYC), summing to 14 min.", "BoltzTraP2, band interpolation and Boltzmann transport, 4 runs (10 atoms, 5 bands): from 4 s (139 irreducible k-points) to 29 s (2,663 irreducible k-points) on 4 vCPUs (AMD EPYC), summing to 42 s.", "BoltzTraP2, band interpolation and Boltzmann transport (10 atoms, 6 bands, 7,900 irreducible k-points): 3.0 min on 32 vCPUs (AMD EPYC).", "Together these used 5.2 vCPU-hours."]}}